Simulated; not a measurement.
{"material": "amorphous SiO₂/largely crystalline HfO₂ with an oxide layer of 75% Ga and 25% Sm", "family": "dipole layers between amorphous silica and largely crystalline hafnia", "design": {"dopant": "Ga", "codopant": "Sm", "share": 25}, "added_cations_1e14_per_cm2": {"Ga": 5.44, "Sm": 1.81}, "method": "Learned potentials made this structure. NEP89 quenched the two films, and PET-MAD relaxed them, and then, with every mass set to 25 u, melted the middle of the stack at 5000 K, held it at 3200 K for 4.5 ps, cooled it to 1400 K in 9 ps and then to 100 K, and relaxed it. r²SCAN in our DFT code at 500 eV (PAW, Γ point, dipole correction) then relaxed it for up to 12 steps, towards 0.12 eV/Å. Atoms tagged 0 stayed where the potentials put them, and those tagged 2 moved as one body. The undoped stacks' and crystalline oxides' values were calculated beforehand in our DFT code, with the same PAW files. A threshold shift is the vacuum step of a blank, which is the same stack with a layer of HfO₂, less this stack's. The learned potential is poor for open 4f shells, so it melted Y in place of Sm, and only the DFT relaxation tells the two apart. There Sm is trivalent, with its 4f electrons held in the core, so their levels are left out of the gap.", "check_against_measurements": "This method missed its check: for six elements, differences between mean shifts were 0.32 V off, where 0.25 was allowed and predicting no change gives 0.44. That supports a large change's direction, and not its size. The other quantities are unchecked. No measured shift was compared for Ga. No measured shift was compared for Sm.", "limits": "There is no silicon channel, gate metal or fixed charge, and the layer was put at the interface by hand. The potentials have no explicit long-range electrostatics. PET-MAD's energies favour large dipoles more than r²SCAN's do, so it probably exaggerates differences between layers. The slab's free faces can set its gap. The melt's height is fixed by an assumed volume for each oxide, which the added thickness mostly repeats.", "note": "This is one small glass. Its step scatters from glass to glass by 0.6 to 1.2 V, depending on the layer, so only the mean of many is a prediction. A state's shares are as our DFT code divides it among the atoms, and another division would give other shares.", "caution": "Some of these results are doubtful; see the notes after them.", "zero_of_the_shifts": "The blank only adds HfO₂ to HfO₂, which should shift nothing, yet its vacuum step lies 0.26 ± 0.05 V from that of the stack with no layer, for an unknown cause. So the zero of these shifts is unsure by about that much, and those from the blank were mostly more negative than the measured ones. This layer's mean shift is negative from the blank and positive from the stack with no layer, so the calculation doesn't show which way it moves a threshold.", "threshold_shift_of_all_cells_V": {"mean": -0.118, "standard_error": 0.086, "cells": 127, "mean_from_the_stack_with_no_layer": 0.145}, "r2SCAN": {"vacuum_step_hafnia_less_silica_eV": -3.135, "slab_gap_eV": 3.414, "highest_filled_state_shares": {"O": 0.94, "Si": 0.03, "Hf": 0.0, "Ga": 0.02, "Sm": 0.0}, "lowest_empty_state_shares": {"O": 0.45, "Si": 0.0, "Hf": 0.55, "Ga": 0.0, "Sm": 0.0}, "threshold_shift_V": 1.359, "largest_force_left_eV_per_angstrom": 0.1, "dopants": {"Ga": {"effective_coordination_number": 4.1, "oxygen_bond_angstrom": 1.864, "share_of_its_oxygens_on_Si": 0.43, "share_of_its_oxygens_on_Hf": 0.57}, "Sm": {"effective_coordination_number": 7.35, "oxygen_bond_angstrom": 2.424, "share_of_its_oxygens_on_Si": 0.47, "share_of_its_oxygens_on_Hf": 0.73}}, "Si_O_Si_bridges": 40, "oxygens_on_one_Si": 16, "O_O_bonds": 0}, "structure_from_the_learned_potentials": {"cell_angstrom": [10.5, 10.5, 29.0], "elements": "O O Si O Si Si Si O O O O Si O O O O O O O Si O Si O Si O Si Si O O Si O Si O O O O O Si O O Si O Si Si O O Si O O O O Si Si O O O Si O Si O O O O O O O O Si O Si Si O O O O O Hf O O Hf Hf Hf O O Hf O O O O O Hf O O Hf Hf Hf Hf O O O O O Hf O Hf O O O Hf O O O O O O O Hf Hf Hf Hf Hf O Hf Hf O O O O O O Hf O O Hf O O O Hf O O Hf O O O O Ga Ga Ga Ga O O Sm O Ga O O O O O O O Ga O Sm", "tags": "10101110010010010110101010010010010000111011101000000100111001110110001011212111111121122221121212111121122121122222111111212111111121111221111111111111111111111111", "positions_angstrom": [[3.564, 1.273, 9.885], [4.858, 1.587, 7.519], [4.828, 6.645, 9.371], [4.294, 5.002, 6.598], [10.218, 3.434, 14.543], [4.008, 1.134, 11.442], [9.961, 9.323, 13.548], [9.667, 4.363, 6.002], [8.791, 8.791, 8.145], [3.084, 2.063, 12.406], [9.619, 6.216, 7.665], [8.195, 3.984, 6.623], [3.767, 5.565, 9.898], [8.882, 0.385, 5.051], [7.023, 5.058, 6.267], [0.828, 1.788, 11.29], [2.601, 3.229, 5.786], [4.021, 10.11, 11.982], [6.507, 4.018, 10.138], [2.325, 1.642, 5.887], [1.69, 6.593, 14.246], [7.65, 1.052, 5.896], [9.926, 5.013, 14.812], [9.894, 7.629, 8.402], [5.522, 1.728, 11.595], [5.708, 5.776, 6.854], [1.197, 8.036, 6.126], [10.344, 6.244, 12.285], [0.794, 8.129, 7.723], [0.125, 5.529, 6.572], [5.537, 7.452, 10.568], [8.999, 10.402, 8.151], [2.305, 1.253, 7.49], [4.29, 4.666, 12.221], [0.942, 1.291, 5.144], [7.701, 0.554, 7.448], [5.988, 5.991, 8.442], [3.509, 1.893, 8.397], [8.134, 7.432, 11.22], [6.968, 5.906, 15.509], [3.1, 5.276, 11.32], [0.524, 9.231, 5.273], [6.628, 7.535, 11.776], [5.006, 9.496, 13.135], [9.023, 8.132, 14.139], [8.339, 3.732, 8.22], [1.173, 7.042, 12.773], [3.242, 3.494, 8.406], [4.696, 9.592, 6.963], [5.389, 7.23, 6.193], [7.774, 2.646, 5.844], [4.857, 0.524, 6.261], [4.173, 8.086, 6.87], [8.968, 4.988, 10.442], [3.883, 7.493, 8.364], [3.593, 0.827, 5.278], [8.069, 3.753, 9.872], [8.425, 2.456, 10.89], [9.387, 6.436, 10.986], [1.544, 5.079, 7.232], [6.196, 0.616, 5.363], [0.066, 10.04, 15.006], [0.026, 2.797, 16.053], [10.255, 7.288, 9.927], [0.556, 6.672, 5.505], [9.276, 0.172, 9.67], [2.445, 6.688, 11.825], [10.387, 0.167, 5.631], [2.803, 8.039, 6.01], [2.924, 4.26, 7.001], [1.672, 2.827, 12.134], [10.269, 0.291, 7.241], [4.962, 2.897, 20.676], [8.363, 1.144, 21.156], [5.984, 4.68, 22.126], [4.395, 8.197, 13.839], [1.71, 6.427, 23.102], [4.792, 6.419, 20.63], [7.808, 0.298, 14.946], [0.682, 6.531, 19.968], [4.099, 3.893, 16.468], [9.352, 1.048, 15.886], [5.204, 4.94, 17.719], [8.324, 8.137, 21.111], [9.395, 1.178, 22.88], [7.642, 2.933, 19.515], [2.414, 9.858, 21.207], [5.983, 1.18, 22.133], [8.181, 2.928, 23.227], [3.039, 8.178, 23.064], [6.872, 6.433, 21.507], [5.037, 10.247, 17.29], [2.832, 1.196, 19.486], [1.71, 9.924, 23.106], [3.994, 8.242, 21.216], [6.873, 2.929, 21.508], [1.806, 2.987, 19.246], [8.179, 6.422, 23.223], [4.506, 5.052, 14.84], [8.906, 5.108, 17.154], [9.628, 10.164, 17.814], [10.404, 7.437, 16.595], [9.397, 4.679, 22.867], [2.373, 3.188, 17.369], [6.101, 0.723, 16.044], [3.035, 1.176, 23.053], [10.458, 2.92, 22.164], [9.368, 6.591, 19.288], [6.873, 9.93, 21.511], [8.386, 4.776, 21.163], [2.342, 6.55, 21.226], [8.178, 9.924, 23.233], [10.457, 6.426, 22.167], [10.457, 9.924, 22.176], [5.982, 8.18, 22.134], [0.67, 4.673, 23.94], [4.025, 4.604, 21.289], [3.978, 1.172, 21.226], [1.271, 10.298, 19.436], [8.471, 4.781, 19.011], [3.508, 6.886, 15.008], [0.255, 4.428, 19.213], [9.395, 8.178, 22.876], [3.662, 6.316, 18.434], [3.037, 4.68, 23.052], [3.539, 8.262, 19.158], [7.554, 9.952, 19.481], [0.276, 8.551, 19.738], [6.644, 3.502, 13.253], [1.844, 9.972, 17.613], [8.844, 6.685, 15.516], [4.949, 9.963, 20.708], [0.67, 1.178, 23.949], [8.608, 1.156, 19.065], [1.674, 6.602, 18.356], [2.694, 8.463, 15.978], [3.107, 4.615, 19.473], [1.709, 2.925, 23.1], [0.668, 8.173, 23.948], [7.847, 1.496, 17.203], [8.805, 8.461, 18.771], [2.845, 5.593, 16.568], [0.164, 1.519, 19.384], [2.476, 2.974, 21.27], [6.415, 9.05, 12.405], [6.389, 6.44, 17.261], [3.676, 9.129, 17.45], [5.661, 3.617, 11.657], [6.166, 5.077, 14.036], [9.06, 2.361, 14.166], [9.301, 10.497, 12.595], [0.693, 5.056, 16.91], [4.766, 7.376, 16.961], [9.734, 1.12, 11.052], [1.912, 4.176, 11.267], [6.468, 6.365, 12.83], [5.287, 2.451, 15.934], [5.414, 0.211, 14.151], [0.758, 8.634, 12.826], [1.001, 3.258, 13.566], [7.795, 7.72, 17.174], [0.946, 8.911, 16.313], [6.953, 6.096, 19.319], [7.349, 1.372, 12.988]]}, "structure_after_r2SCAN": {"cell_angstrom": [10.5, 10.5, 29.0], "elements": "O O Si O Si Si Si O O O O Si O O O O O O O Si O Si O Si O Si Si O O Si O Si O O O O O Si O O Si O Si Si O O Si O O O O Si Si O O O Si O Si O O O O O O O O Si O Si Si O O O O O Hf O O Hf Hf Hf O O Hf O O O O O Hf O O Hf Hf Hf Hf O O O O O Hf O Hf O O O Hf O O O O O O O Hf Hf Hf Hf Hf O Hf Hf O O O O O O Hf O O Hf O O O Hf O O Hf O O O O Ga Ga Ga Ga O O Sm O Ga O O O O O O O Ga O Sm", "tags": "10101110010010010110101010010010010000111011101000000100111001110110001011212111111121122221121212111121122121122222111111212111111121111221111111111111111111111111", "positions_angstrom": [[3.464, 1.322, 9.901], [4.858, 1.587, 7.519], [4.842, 6.674, 9.37], [4.294, 5.002, 6.598], [10.007, 3.738, 14.503], [3.837, 1.33, 11.472], [9.845, 9.566, 13.567], [9.667, 4.363, 6.002], [8.791, 8.791, 8.145], [2.87, 2.251, 12.405], [9.619, 6.216, 7.665], [8.195, 3.984, 6.623], [3.752, 5.645, 9.952], [8.882, 0.385, 5.051], [7.023, 5.058, 6.267], [0.653, 2.132, 11.191], [2.601, 3.229, 5.786], [3.875, 10.318, 12.049], [6.438, 4.159, 10.161], [2.325, 1.642, 5.887], [1.594, 6.753, 14.283], [7.65, 1.052, 5.896], [9.622, 5.303, 14.768], [9.894, 7.629, 8.402], [5.318, 1.985, 11.62], [5.708, 5.776, 6.854], [1.197, 8.036, 6.126], [10.253, 6.418, 12.326], [0.794, 8.129, 7.723], [0.125, 5.529, 6.572], [5.519, 7.508, 10.575], [8.999, 10.402, 8.151], [2.305, 1.253, 7.49], [4.216, 4.94, 12.317], [0.942, 1.291, 5.144], [7.701, 0.554, 7.448], [5.988, 5.991, 8.442], [3.509, 1.893, 8.397], [8.087, 7.59, 11.223], [6.694, 6.26, 15.57], [3.032, 5.518, 11.372], [0.524, 9.231, 5.273], [6.583, 7.716, 11.788], [4.904, 9.696, 13.141], [8.811, 8.441, 14.104], [8.339, 3.732, 8.22], [1.072, 7.228, 12.81], [3.242, 3.494, 8.406], [4.696, 9.592, 6.963], [5.389, 7.23, 6.193], [7.774, 2.646, 5.844], [4.857, 0.524, 6.261], [4.173, 8.086, 6.87], [8.878, 5.092, 10.483], [3.883, 7.493, 8.364], [3.593, 0.827, 5.278], [7.99, 3.862, 9.856], [8.3, 2.545, 10.852], [9.311, 6.551, 11.004], [1.544, 5.079, 7.232], [6.196, 0.616, 5.363], [-0.11, 10.325, 15.024], [-0.145, 3.141, 16.021], [10.231, 7.327, 9.938], [0.556, 6.672, 5.505], [9.261, 0.194, 9.675], [2.358, 6.933, 11.851], [10.387, 0.167, 5.631], [2.803, 8.039, 6.01], [2.924, 4.26, 7.001], [1.501, 3.087, 12.116], [10.269, 0.291, 7.241], [4.649, 3.349, 20.686], [8.051, 1.6, 21.18], [5.672, 5.139, 22.136], [4.317, 8.393, 13.854], [1.397, 6.886, 23.112], [4.501, 6.866, 20.64], [7.67, 0.567, 14.998], [0.458, 6.948, 19.945], [3.943, 4.227, 16.585], [9.183, 1.375, 15.892], [5.004, 5.318, 17.837], [8.018, 8.588, 21.118], [9.082, 1.637, 22.89], [7.357, 3.373, 19.532], [2.096, 10.308, 21.216], [5.67, 1.639, 22.143], [7.868, 3.387, 23.237], [2.727, 8.637, 23.074], [6.56, 6.892, 21.517], [4.832, 10.63, 17.281], [2.519, 1.612, 19.491], [1.398, 10.383, 23.116], [3.68, 8.703, 21.225], [6.561, 3.388, 21.518], [1.513, 3.404, 19.269], [7.866, 6.881, 23.233], [4.328, 5.315, 14.92], [8.628, 5.514, 17.178], [9.434, 10.536, 17.989], [10.222, 7.718, 16.459], [9.084, 5.138, 22.878], [2.158, 3.576, 17.426], [5.923, 1.057, 16.026], [2.723, 1.635, 23.064], [10.146, 3.379, 22.174], [9.129, 7.013, 19.316], [6.561, 10.389, 21.521], [8.067, 5.222, 21.186], [2.068, 7.0, 21.257], [7.866, 10.383, 23.243], [10.145, 6.885, 22.177], [10.144, 10.383, 22.186], [5.67, 8.639, 22.144], [0.358, 5.132, 23.95], [3.717, 5.058, 21.311], [3.653, 1.62, 21.234], [0.949, 10.706, 19.369], [8.247, 5.212, 19.033], [3.383, 7.169, 15.064], [-0.037, 4.854, 19.231], [9.083, 8.637, 22.886], [3.446, 6.735, 18.475], [2.725, 5.139, 23.062], [3.286, 8.706, 19.167], [7.235, 10.404, 19.509], [0.016, 8.958, 19.816], [6.498, 3.75, 13.291], [1.598, 10.308, 17.583], [8.565, 7.016, 15.478], [4.638, 10.422, 20.732], [0.357, 1.637, 23.959], [8.325, 1.586, 19.085], [1.449, 7.079, 18.342], [2.535, 8.794, 15.949], [2.78, 5.074, 19.512], [1.396, 3.384, 23.11], [0.356, 8.632, 23.958], [7.664, 1.857, 17.194], [8.495, 8.86, 18.873], [2.72, 5.957, 16.659], [-0.127, 1.976, 19.394], [2.174, 3.413, 21.288], [6.293, 9.256, 12.357], [6.197, 6.834, 17.32], [3.463, 9.519, 17.436], [5.54, 3.858, 11.674], [5.967, 5.318, 14.065], [8.884, 2.618, 14.177], [9.258, 10.728, 12.583], [0.504, 5.432, 16.816], [4.582, 7.766, 17.024], [9.66, 1.263, 10.979], [1.833, 4.443, 11.31], [6.479, 6.623, 12.936], [5.114, 2.792, 15.982], [5.298, 0.41, 14.166], [0.651, 8.817, 12.928], [0.786, 3.541, 13.527], [7.608, 8.138, 17.192], [0.783, 9.186, 16.276], [6.724, 6.609, 19.346], [7.235, 1.555, 12.903]]}, "notes_on_the_results": {"known_limit": "Where our DFT code holds a lanthanide's 4f shell in the core, it uses pslibrary's PAW files with an added f projector. That projector was set by agreement with VASP, so a repeat in VASP isn't wholly independent. "}, "run_times": ["melt and quench of 2 cells with the learned potential PET-MAD, 64 runs (164 atoms): 2,119 to 5,181 s each on 4 vCPUs (AMD EPYC, Intel Xeon).", "r²SCAN relaxation in our DFT code, 128 runs (164 atoms): 123 to 855 s each on 16 vCPUs (AMD EPYC, Intel Xeon).", "HSE06 single point in our DFT code, 4 runs (164 atoms): 440 to 937 s each on 16 vCPUs (AMD EPYC, Intel Xeon)."]}